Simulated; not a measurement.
{"formula": "Sr2ScGaO5", "space_group": "Ima2", "property": "point defect", "of": {"defect": "La on Sr's site"}, "method": {"name": "r²SCAN supercell at one k-point, searched from several starting structures in PBEsol, corrected for its size, and set against HSE06's band edges", "program": "VASP 6.6.1, with our DFT code for the band edges and the permittivity, and pydefect 0.10.1 for the correction"}, "notes": ["Charges from +1 to −1 were calculated, in a supercell of 90 atoms whose images lie 11.8 Å apart. There, at one mean-value k-point, away from Γ, VASP relaxed eleven defect structures with PBEsol, and then, with r²SCAN, the best at each charge that the defect held. A relaxation stops, often at its first step in the second functional, once it is predicted to gain under 4 meV more in the first or 8 meV in the second, and that gain is counted. One that runs out of steps may have up to 50 meV left. The size correction (after Kumagai and Oba) uses a static permittivity of 12 to 21 by axis.", "This La has its usual valence at a charge of +1, so at −1 the last electrons may be trapped on the host's atoms beside it. Only the nearest neighbours are listed, so longer bonds may be left out. HSE06 often makes so wide a gap too narrow, by a few tenths of an eV or, in the widest, by over 2 eV, so levels may lie further from one edge or both than is given, and one just inside the true gap may be missed. The edges' error also passes into the formation energies of charged states, and of those with a shallow or localised carrier.", "The remaining notes are on the crystal's structure and ground state.", "The gap in r²SCAN is typically 20 to 30% too narrow, by our tests."], "caution": "Some of these results are doubtful; see the notes after them.", "structure": {"cell": {"a": 15.112, "b": 5.925, "c": 5.697}, "sites": [["Sr", "8c", 0.1116, 0.0205, 0], ["Sc", "4a", 0, 0, 0.4937], ["Ga", "4b", 0.25, 0.5722, 0.0238], ["O", "4b", 0.25, 0.6592, 0.3447], ["O", "8c", 0.012, 0.7465, 0.2459], ["O", "8c", 0.1441, 0.0663, 0.4721]], "relaxed_in": "r²SCAN", "starting_structure": "a calculated one from the Materials Project"}, "values": {"host_band_gap_eV": 4.5, "stable_charges": [1, -1], "transition_levels": [{"charges": "+1/-1", "above_valence_band_eV": 3.8, "below_conduction_band_eV": 0.71}], "formation_energy_with_fermi_level_at_valence_band_top_eV": {"+1": -2.74, "-1": 4.86}, "formation_energy_with_fermi_level_in_mid_gap_eV": -0.49, "growth_for_these_energies": {"favours_the_defect": "most", "chemical_potentials_from_elements_at_0_K_eV": {"La": -3.65, "Sr": -2.33}, "in_equilibrium_with": ["solid SrGa₄ from the Materials Project", "solid La₃GaO₆ from the Materials Project", "solid LaScO₃ from the Materials Project", "solid La₃Sc₂Ga₃O₁₂ from the Materials Project"]}}, "ground_state": {"method": "r²SCAN", "program": "our DFT code", "energy_above_hull_meV_per_atom": 0, "magnetic_order": "none"}, "notes_on_the_results": {"notes": ["Aligned by the mean electrostatic potential, HSE06's valence-band top lies 0.76 eV below r²SCAN's, and its conduction-band bottom 0.33 eV above r²SCAN's, whose gap is 3.41 eV with the supercell's settings. Unless it is said below, a deep level stays put while those edges move, so its depth changes by that edge's shift.", "The level (+1/−1) takes more than one electron at once (negative U), and there the charge 0 lies 0.29 eV higher with its electron self-trapped (and its self-interaction taken out).", "At a charge of +1, it has 7 O at 2.44 to 2.65 Å, where Sr had 7 O at 2.50 to 2.75 Å. At a charge of −1, it has 8 O at 2.22 to 2.85 Å, where Sr had 7 O at 2.50 to 2.75 Å, and one Ga atom has moved 0.9 Å away from the defect's site.", "The following capture's numbers are only for information, and aren't settled, since one of its two states is never stable. At a charge of 0 the defect can capture a hole from the valence-band top, which frees 4.09 eV. The atoms then move, by 4.1 amu^½ Å in mass-weighted distance, and give 1.82 eV to phonons, so the emission peaks at 2.27 eV. Of that relaxation, 0.34 eV is the correction for the cell's size, mostly for the ions' polarisation beyond it. The motion and its forces are only those within the cell. By the forces that set off that motion, the phonons' mean energy is 51 meV, and so the Huang–Rhys factor is 36. That makes the band 0.72 eV wide at half its height in the cold, and 0.83 eV at 300 K. The two states' parabolas cross 0.70 eV up, which is the classical barrier to capture without light. Any error in HSE06's gap passes into these energies. This capture is at the level (+1/0), 4.09 eV above the valence-band top and 0.42 eV below the conduction-band bottom. That isn't among the levels above, since the state at a charge of 0 misses being stable by 0.29 eV where it comes nearest. In that state the electron traps itself. 32% of its orbital is on one Ga, with 43% in all on three O nearby. The Ga's 4 bonds to O, of 1.82 to 1.91 Å, lengthen by between 0.07 and 0.17 Å. The Ga moves 0.39 Å relative to those neighbours.", "Where La has a partly filled d or f shell, its levels are less sure, since r²SCAN misplaces such a shell. At a charge of −1 the extra electrons spread widely from each of the search's usual starting structures that settled in PBEsol, whose conduction band lies too low. So four distorted starting structures were relaxed again at a k-point where that band lies 0.40 eV higher. The lowest structure that kept those electrons localised was relaxed in r²SCAN at the usual k-point, and kept them there too.", "With the Fermi level at the valence-band top, the formation energy is 1.35 eV at a charge of 0. By these runs that charge is never stable.", "O₂ is taken as no richer than at 1000 K and 1 bar, and all else is at 0 K. With the Fermi level less than 2.74 eV above the valence-band top its energy is below zero, so it would form until it had pushed the Fermi level back."], "on_the_method": {"known_error": "Twenty donors' levels were 0.15 eV from measured ones on average, but the seven deeper than 0.1 eV were 0.4 off and the worst 1.4; formation energies were 0.5 eV off for Schottky and Frenkel pairs, nearly all in halides, and a like calculation of neutral oxygen vacancies was 0.8 eV off."}}, "run_times": {"this_property": ["Our DFT code, r²SCAN single point (18 atoms, 32 k-points): 11 s on 4 vCPUs (AMD EPYC).", "Our DFT code, HSE06 single point (18 atoms, 32 k-points): 54 s on 16 vCPUs (AMD EPYC).", "Our DFT code, r²SCAN single point with band energies (18 atoms, 75 k-points, bands at 4 k-points): 16 s on 4 vCPUs (AMD EPYC).", "Our DFT code, r²SCAN DFPT Γ-point phonons, permittivity and Born charges with their ground state (18 atoms, 32 k-points, further k-points of its own for the field's response): 6.7 min on 4 vCPUs (AMD EPYC 7R43).", "pydefect, finite-size charge corrections, 19 runs: 2 to 3 s each on 4 vCPUs (AMD EPYC), summing to 47 s.", "Its runs, timed or not, include those on the perfect crystal, and any on an element, but not those behind its hull of competing phases."]}}